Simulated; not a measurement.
{"formula": "Rb2BaCeS4", "space_group": "Imma", "property": "refractive index and optical absorption", "method": {"name": "r²SCAN+rVV10 by independent particles, moved to HSE06's gap, without excitons, local fields, phonons or spin–orbit coupling", "program": "dft", "known_error": "In our tests on 54 crystals with direct gaps over 1.2 eV, it missed the refractive index measured below the gap by 3% on average, while Abbe numbers were about a quarter too high, and absorption near the edge was often only half the measured."}, "notes": ["r²SCAN+rVV10 misplaces the f levels of Ce, so the transitions from or to them are unreliable.", "The onsets share the error of HSE06's gap. In our three tests on gaps that end in an empty f level, HSE06 without spin–orbit coupling lay 0 to 1.1 eV above the measured optical gap.", "Coordinates of k are in the reciprocal axes of the conventional cell.", "The remaining notes are on the crystal's structure and ground state.", "r²SCAN leaves the 4f electron of trivalent Ce at the Fermi level, which can make an insulator a metal. A partly filled 4f shell has several states in r²SCAN, and a calculation can end in one that is up to 0.1 eV per atom above the lowest."], "caution": "Some of these results are doubtful; see the notes after them.", "structure": {"cell": {"a": 8.61, "b": 9.129, "c": 12.58}, "sites": [["Rb", "4a", 0, 0, 0], ["Rb", "4c", 0.25, 0.25, 0.25], ["Ba", "4b", 0, 0, 0.5], ["Ce", "4d", 0.25, 0.25, 0.75], ["S", "8h", 0, 0.0487, 0.746], ["S", "8i", 0.2394, 0.25, 0.5355]], "relaxed_in": "r²SCAN+rVV10", "starting_structure": "a calculated one from the Alexandria database"}, "values": {"refractive_index_at_long_wavelengths": 2.19, "electronic_permittivity": 4.79, "refractive_index_at_589_nm": 2.51, "refractive_index_at_589_nm_by_polarisation": {"along a": 2.61, "along b": 2.28, "along c": 2.62}, "birefringence_at_long_wavelengths": 0.168, "birefringence_at_589_nm": 0.335, "abbe_number": null, "onset_of_direct_absorption_at_1_per_μm_eV": 2.17, "onset_above_band_gap_eV": 0.2, "onset_of_direct_absorption_at_10_per_μm_eV": 2.54, "direct_absorption_at_589_nm_per_μm": 0.16, "efficiency_of_an_ideal_solar_cell_0.5_μm_thick_by_direct_absorption_percent": 17.4}, "ground_state": {"method": "r²SCAN+rVV10", "program": "dft", "energy_above_hull_meV_per_atom": 25, "magnetic_order": "none"}, "notes_on_the_results": {"notes": ["Every transition is moved up by 0.91 eV, which makes the least direct gap 1.99 eV, as in HSE06. The band gap in HSE06 is 1.96 eV, and without phonons nothing is absorbed between the two.", "The transition across r²SCAN+rVV10's least direct gap, at the zone-boundary point k = (0, 0, 1), is forbidden or nearly so: its Kane energy 2|p|²/m is under 0.01 eV. The first transition at that point whose mean Kane energy is 1 eV or more lies 2.79 eV higher.", "Some polarisation reaches 1 per μm at 2.13 eV, and at 2.29 eV all of them do, a spread of 0.16 eV. By axis, it is first reached at 2.13 eV along a, 2.29 eV along b and 2.18 eV along c.", "Up to 9 eV, the mean ε₂, smoothed by 0.1 eV, has peaks of 3.3 at 2.8 eV, 4.1 at 4.3 eV, 3.6 at 5.8 eV and 5.8 at 8.4 eV.", "Light of 589 nm lies above the direct gap, so the index there is the real part of a complex one, which we haven't tested and which can change fast with the wavelength. The mean index rises by 0.3298 from 656 to 486 nm, for an Abbe number of 4.6, which doesn't count, since the crystal absorbs at or near those wavelengths.", "Sunlight (AM1.5G) offers 15.4 mA/cm² above the band gap of 1.96 eV, of which a film 500 nm thick on a mirror, with no reflection at its front, absorbs 11.4. With only the radiative loss of a perfect absorber with that gap, a film's efficiency would be 17.4%.", "Spin–orbit coupling, which is left out, narrows the least direct gap by 0.11 eV, and may move the onsets by as much.", "The remaining notes are on the crystal's structure and ground state.", "At its size, the gap in r²SCAN+rVV10 is typically 20 to 40% too narrow, by our tests, and can be under half the real one.", "Its Ce comes out tetravalent, with no moment, which is doubtful in a compound without N, O, F or Cl: in our tests Ce was trivalent in all 30 such compounds that had a gap and a measured structure, though most of their formulas ask for that. So the real crystal, if it exists, may have moments on Ce, and then a narrower gap or none, whatever the method's usual error."]}, "run_times": {"this_property": ["HSE06 single point with band energies (16 atoms, 45 k-points, bands at 5 k-points): 90 s on 32 vCPUs (AMD EPYC).", "r²SCAN+rVV10 single point with independent-particle optics (16 atoms, 45 k-points, 185 bands, k·p interpolation between the k-points): 77 s on 4 vCPUs (AMD EPYC).", "r²SCAN+rVV10 single point with independent-particle optics (16 atoms, 45 k-points, 1 k-point for the optics, 60 empty bands): 70 s on 4 vCPUs (AMD EPYC).", "Together these used 58 vCPU-minutes."]}}